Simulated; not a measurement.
{"formula": "SbCl3F2", "space_group": "I-4", "property": "orbital make-up of the electronic states", "method": {"name": "r²SCAN+rVV10, with Löwdin's projections of the states", "program": "our DFT code", "known_error": "In our tests on 61 crystals, our DFT code and VASP agreed within 0.05 eV on a centre and 1 point on a share nine times in ten, but another choice of orbitals often changes a share by 10 to 60% of itself, and typically moves a centre by 0.1 eV, or by 0.3 for an early metal's d and 0.7 for a metal's p."}, "notes": ["Our DFT code projects the states on free atoms' orbitals, made orthogonal by Löwdin's method, and our own script averages over energy, so counts and shares are approximate.", "A shell's centre is the mean energy of the middle 80% of its filled states, over all its element's atoms, and its marks are the means around their 10% and 90% points. Its count includes its share of the bonds, so a formally empty shell has one too.", "What a shell has below the lowest energy that is counted, as in the 2s bands of N, O and F, is left out, so its count can be short.", "Energies are from the valence-band top, and states are counted down to −12 eV, or −17 for Sb 5s. A shell may have gaps between its marks, so its centre is a mean and needn't be a level. Weight in a distant band can pull a mark far out, and the centre too.", "The shares of the highest filled and the lowest empty state are means over any states that are degenerate with them. Those within 0.3 eV can differ, since a flatter band nearby can outweigh that state.", "The rest of the states lies in shells that aren't named, such as most elements' outer s, or in no orbital, as between the atoms.", "These states are calculated without spin–orbit coupling, which would split Sb 5p.", "The remaining notes are on the crystal's structure and ground state.", "In a crystal of molecules, the gap in r²SCAN+rVV10 was typically 35 to 45% narrower than by G₀W₀ in our tests."], "structure": {"cell": {"a": 12.787, "c": 7}, "sites": [["Sb", "8g", 0.0459, 0.2234, 0.0198], ["Cl", "8g", 0.04, 0.1838, 0.3403], ["Cl", "8g", 0.0649, 0.635, 0.0166], ["Cl", "8g", 0.1941, 0.7049, 0.4908], ["F", "8g", 0.0394, 0.2056, 0.7536], ["F", "8g", 0.0798, 0.8786, 0.0037]], "relaxed_in": "r²SCAN+rVV10", "starting_structure": "a measured one from the Crystallography Open Database"}, "values": {"filled_shells": {"Sb 5s": {"electrons_per_atom": 1.0, "centre_eV": -9.62, "lower_mark_eV": -14.7, "upper_mark_eV": -5.6}, "Sb 5p": {"electrons_per_atom": 1.2, "centre_eV": -4.17, "lower_mark_eV": -6.3, "upper_mark_eV": -1.8}, "Cl 3p": {"electrons_per_atom": 5.3, "centre_eV": -1.07, "lower_mark_eV": -3.6, "upper_mark_eV": -0.2}, "F 2p": {"electrons_per_atom": 5.6, "centre_eV": -3.54, "lower_mark_eV": -6.4, "upper_mark_eV": -1.9}}, "shares_within_0.3_eV_of_the_valence_band_top_percent": {"Cl 3p": 97, "F 2p": 2, "the rest": 1}, "shares_within_0.3_eV_of_the_conduction_band_bottom_percent": {"Cl 3p": 44, "Sb 5s": 38, "F 2p": 8, "Sb 5p": 4, "the rest": 6}, "shares_of_the_highest_filled_state_percent": {"Cl 3p": 98, "F 2p": 1, "Sb 5p": 1, "the rest": 1}, "shares_of_the_lowest_empty_state_percent": {"Cl 3p": 42, "Sb 5s": 40, "F 2p": 8, "Sb 5p": 4, "the rest": 7}}, "ground_state": {"method": "r²SCAN+rVV10", "program": "our DFT code", "energy_above_hull_meV_per_atom": 0, "magnetic_order": "none"}, "notes_on_the_results": {"notes": ["The remaining notes are on the crystal's structure and ground state.", "Its volume ends 8% smaller and its cell's c ends 8% shorter than in the measured structure from which it began. The calculation leaves out thermal and zero-point expansion."]}, "run_times": {"this_property": ["Our DFT code, r²SCAN+rVV10 single point with density of states (24 atoms, 4×4×4 k-mesh, 9×9×9 k-mesh for the density of states): 95 s on 16 vCPUs (AMD EPYC)."]}}